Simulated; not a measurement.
{"film": "amorphous In₂O₃", "defect": "one added H", "method": "Plane-wave PAW DFT in VASP 6.6.1, with the potentials In_d, Ga_d_GW, Zn, O and H, at 450 eV, in a periodic amorphous cell of about 72 metal atoms, made self-consistent at the one k-point (¼, ¼, ¼). Each run begins with a rough one in PBEsol, which in a charged cell gives a BRMIX warning, as it starts from neutral atoms. Every run is a single point at a structure that r²SCAN relaxed in our DFT code, in a cell that a learned potential had quenched. A defect's structure is a minimum from a search about one site. It needn't be the lowest there, nor its charge the stable one. The cell has one defect for about 100 O, and a uniform background cancels any charge. Its O are matched to the perfect film's by the least movement, which also names any vacant site, and a distance from the defect is from the nearest of that site and its H. r²SCAN and LAK are meta-GGAs, and HSE06 is a screened hybrid. A quadrupole coupling, as NMR sees it, is C_Q = eQV_zz/h, where V_zz is the largest principal value in size of the electric field gradient at the nucleus, with the atoms at rest and no spin. η is that tensor's asymmetry, from 0 to 1, and near 1 the sign of C_Q means little. Q is 2.85783 for ²H, −25.58 for ¹⁷O, 772 for ¹¹⁵In, 107 for ⁷¹Ga and 122 for ⁶⁷Zn, in mb (Pyykkö, Mol. Phys. 116, 1328, 2018), the last good to 8%. The cores are frozen, so their polarisation is left out. The atoms described are any H, any hydroxyl's O, the nearest metal to any H on metal and, where electrons are trapped, the nearby metal or pair of metals whose spheres gain most s electrons in r²SCAN. Beside an H, those must also match the metals that hold the electrons in our DFT code. If that leaves no O or no metal, the most changed one is added, which is that within 4 Å whose 1s level the defect moves most, up or down. In, Ga and Zn count as bonded to O within 2.65, 2.35 and 2.5 Å, and to H within 2.45, 2.2 and 2.25, and H to O within 1.3.", "film's_making": "The film is modelled by 7 cubic, periodic and stoichiometric cells of 180 atoms, with no surface and no hydrogen of their own. A learned potential cooled each from a melt, at 30 K/ps from 1,900 to 700 K, at no pressure. Most compositions were cooled more slowly, but those like this one then tend to crystallise. 5 more of this film's cells were dropped for beginning to crystallise. r²SCAN relaxed the cells to zero pressure, though a cube keeps a shear stress of about 1 GPa, and aged them: it put a vacancy (neutral, and +2) or a proton at each O, or a hydride beside each metal atom, relaxed, undid that and relaxed again, and kept any form that was over 0.04 eV lower with no O–O or metal–metal bond. A wider search can still find lower ones. A sputtered or ALD film isn't made so, and its structure may differ.", "known_errors": "Against PySCF's r²SCAN with all electrons in 11 small molecules, the gradients at In, Ga and Zn were on average 10 to 12% too small with the usual potentials, and 2 to 4% with semicore ones, which free the next s and p shells. With either they were about 4% too small at O, and 3% too large at H. In four cells of amorphous InGaZnO₄, semicore potentials raised In's by 10%, Ga's by 9% and Zn's by 4%. No value here is corrected for that. In five defects' cells with the usual potentials, a cutoff of 600 eV or four k-points moved an element's in r²SCAN by under 1% on average. No larger cell was tried, and no second code has repeated a film.", "lab_check": "Against seven measured couplings of Zn, Ga and O in crystalline oxides and hydroxides, r²SCAN's median miss was 20%, which misses our bar of 15%, LAK's 20% and HSE06's 18%. r²SCAN's were 20 to 26% too small at three Ga, 43% at the one Zn, and up to 17% too large at three O. With semicore potentials, which we tried afterwards, its median miss was 18%. We found none at In or H, or in a film.", "series": "Quadrupole couplings: added H atoms in amorphous In₂O₃", "cell": {"name": "cell 4, site 104", "atoms_with_no_defect": "In72 O108", "side_Å": 13.44, "film's_density_g/cm³": 6.77}, "charge": "−1", "hydrogen_is": "H on metal", "atoms_within_4_Å_of_the_defect_or_described_below,_by_their_numbers_in_this_cell,_xyz_in_Å": "H 180: 0.00 0.00 0.00; In 42: -0.22 1.28 1.28; In 4: 0.52 -1.83 -0.70; O 114: -0.72 -2.47 0.91; O 156: -2.03 0.29 -1.88; O 88: 1.07 -0.74 -2.50; O 82: 2.46 -1.40 0.29; O 104: 1.97 1.62 1.32; O 137: -2.54 0.40 1.36; O 127: -1.30 2.72 0.02; In 10: -0.32 0.60 -3.05; O 169: 0.35 0.21 3.15; In 65: -3.02 1.49 -0.48; In 56: -2.55 -1.70 1.49; O 106: -0.90 -2.65 -2.13; In 25: 3.51 0.41 0.46; O 159: 0.15 2.53 -2.70; In 38: -2.67 -1.66 -1.98; O 99: -0.76 2.71 2.69; O 147: 3.43 1.42 -1.43", "about_this_form": ["This form came from a search for H on metal, which usually isn't the lowest at this charge: in r²SCAN a hydroxyl beside a metal–metal bond is often lower.", "The film doesn't go back once this defect is undone, so its changes include a lasting rearrangement."], "nuclei": [{"nucleus": "²H of atom 180", "is": "an H on metal", "neighbours_(and_how_many_O_each_metal_has)": "In at 1.82 Å (5 O), In at 2.03 Å (5 O); nearest O at 2.73 and 2.78 Å", "C_Q_MHz": {"r²SCAN": 0.067, "LAK": 0.07, "HSE06": 0.069}, "η": {"r²SCAN": 0.06, "LAK": 0.06, "HSE06": 0.06}}, {"nucleus": "¹⁷O of atom 106", "is": "the most changed O within 4 Å", "neighbours_(and_how_many_O_each_metal_has)": "In at 2.03 Å (4 O), In at 2.09 Å (5 O), In at 2.17 Å (5 O)", "from_the_defect_Å": 3.52, "in_the_perfect_film": "In at 2.06 Å (4 O), In at 2.14 Å (5 O), In at 2.21 Å (5 O)", "moved_from_there_Å": 0.13, "in_the_perfect_film_in_r²SCAN": {"C_Q_MHz": 4.69, "η": 0.1}, "C_Q_MHz": {"r²SCAN": 4.8, "LAK": 4.36, "HSE06": 5.14}, "η": {"r²SCAN": 0.21, "LAK": 0.22, "HSE06": 0.21}}, {"nucleus": "¹¹⁵In of atom 42", "is": "the nearest metal to an H on metal", "neighbours": "O at 2.08, 2.19, 2.21, 2.23 and 2.48 Å; H at 1.82 Å; nearest metal In at 3.29 Å", "from_the_defect_Å": 1.82, "in_the_perfect_film": "O at 2.16, 2.17, 2.19, 2.21, 2.30 and 2.36 Å; nearest metal In at 3.29 Å", "moved_from_there_Å": 0.18, "in_the_perfect_film_in_r²SCAN": {"C_Q_MHz": 190, "η": 0.52}, "C_Q_MHz": {"r²SCAN": -322, "LAK": -320, "HSE06": -336}, "η": {"r²SCAN": 0.83, "LAK": 0.82, "HSE06": 0.84}}], "other_atoms_within_4_Å": {"columns": "the atom (and its neighbours), its distance from the defect in Å, C_Q in MHz in the perfect film in r²SCAN, the same here in r²SCAN, LAK and HSE06, and η here in r²SCAN", "rows": ["In 4 (5 O and 1 H, was 5 O) 2.03 124 146 145 156 0.98", "O 114 (In3) 2.73 5.30 6.04 5.55 6.37 0.52", "O 156 (In3) 2.78 4.45 5.14 4.70 5.43 0.29", "O 88 (In3) 2.82 6.00 4.47 4.08 4.71 0.44", "O 82 (In4) 2.84 0.89 -0.81 -0.72 -0.88 0.40", "O 104 (In4) 2.87 2.60 2.90 2.66 3.05 0.41", "O 137 (In4) 2.91 2.55 2.40 2.24 2.57 0.57", "O 127 (In4) 3.01 -1.86 -2.09 -1.95 -2.18 0.49", "In 10 (5 O) 3.12 151 237 235 248 0.82", "O 169 (In4) 3.18 2.16 2.15 2.01 2.26 0.17", "In 65 (6 O) 3.40 -107 76 74 79 0.45", "In 56 (5 O) 3.40 -92 -55 -55 -60 0.41", "In 25 (6 O) 3.56 164 134 134 141 0.94", "O 159 (In3) 3.70 3.71 3.93 3.43 4.27 0.71", "In 38 (4 O) 3.71 101 125 124 132 0.31", "O 99 (In3) 3.89 4.37 4.56 4.14 4.84 0.32", "O 147 (In3) 3.97 2.62 2.56 2.35 2.67 0.34"]}, "run_times": ["r²SCAN ground state, with core levels and field gradients, in VASP, 2 runs (180 to 181 atoms): 379 to 721 s each on 16 vCPUs (AMD EPYC).", "LAK ground state, with core levels and field gradients, in VASP (181 atoms): 851 s on 16 vCPUs (AMD EPYC).", "HSE06 ground state, with core levels and field gradients, in VASP (181 atoms): 2,329 s on 16 vCPUs (Intel Xeon)."]}